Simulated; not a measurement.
{"formula": "LaNbO4", "space_group": "I4_1/a", "property": "Seebeck coefficient against doping and temperature", "of": {"carriers": "electrons"}, "method": {"name": "Boltzmann equation at a constant relaxation time, on r²SCAN's bands with spin–orbit coupling", "program": "The DFT code and BoltzTraP2 26.3.1"}, "notes": ["BoltzTraP2 interpolated the bands from 193 k-points that symmetry leaves distinct, and misses further points near the edges by about 1 meV.", "Each mass is that of one parabolic band with as many electrons and the same conductivity or Seebeck coefficient.", "The values without an axis are for grains of all orientations side by side.", "While one sign of carrier conducts, the coefficient depends on how the relaxation time changes with energy, and not on its length. The second set of values has scattering in proportion to the density of states, which in doped crystals missed measurements by more, nearly always falling short, and sometimes had the wrong sign.", "Doping only moves the Fermi level in the static crystal's bands, which is crude at 10²¹ per cm³. Phonon drag and polarons are left out, and whether the crystal can be so doped or so heated isn't calculated.", "The remaining notes are on the crystal's structure and ground state.", "In a wide-gap oxide of Ti, V, Nb, Ta, Mo or W, the gap in r²SCAN is typically 0 to 15% below the measured edge of absorption, by our tests."], "caution": "Some of these results are doubtful; see the notes after them.", "values": {"net_doping_per_cm3": [1e+18, 1e+19, 1e+20, 1e+21], "seebeck_coefficient_microvolt_per_K": {"300 K": [-753, -554, -356, -161], "600 K": [-811, -612, -414, -215], "900 K": [-835, -637, -438, -239]}, "seebeck_coefficient_with_scattering_by_density_of_states_microvolt_per_K": {"300 K": [-740, -541, -343, -140], "600 K": [-780, -582, -383, -182], "900 K": [-806, -608, -409, -209]}, "seebeck_coefficient_by_axis_microvolt_per_K": {"a": {"300 K": [-751, -553, -355, -159], "600 K": [-807, -609, -410, -212], "900 K": [-832, -633, -435, -235]}, "c": {"300 K": [-774, -576, -378, -189], "600 K": [-851, -652, -454, -256], "900 K": [-872, -673, -475, -274]}}, "conductivity_over_relaxation_time_1e18_per_ohm_m_s": {"300 K": [0.0078, 0.077, 0.77, 7.7], "600 K": [0.007, 0.07, 0.7, 6.8], "900 K": [0.0056, 0.056, 0.56, 5.4]}, "conductivity_over_relaxation_time_by_axis_1e18_per_ohm_m_s": {"a": {"300 K": [0.011, 0.11, 1.1, 11], "600 K": [0.0097, 0.097, 0.96, 9.3], "900 K": [0.0077, 0.077, 0.76, 7.3]}, "c": {"300 K": [0.0013, 0.013, 0.14, 1.4], "600 K": [0.0016, 0.016, 0.16, 1.6], "900 K": [0.0015, 0.015, 0.15, 1.5]}}, "fermi_level_above_the_conduction_band_bottom_eV": {"300 K": [-0.17, -0.11, -0.05, 0.02], "600 K": [-0.39, -0.27, -0.15, -0.02], "900 K": [-0.62, -0.44, -0.27, -0.08]}, "conductivity_mass_in_electron_masses": {"300 K": [3.6, 3.6, 3.6, 3.6], "600 K": [4.0, 4.0, 4.0, 4.2], "900 K": [5.0, 5.0, 5.0, 5.2]}, "seebeck_mass_in_electron_masses": {"300 K": [7.4, 7.4, 7.4, 6.8], "600 K": [5.8, 5.8, 5.8, 5.5], "900 K": [4.7, 4.7, 4.7, 4.4]}, "highest_power_factor_over_relaxation_time_1e10_W_per_m_K2_s": {"300 K": 20, "600 K": 31, "900 K": 31}, "doping_at_that_power_factor_per_cm3": {"300 K": 1e+21, "600 K": 1e+21, "900 K": 1e+21}, "seebeck_coefficient_at_that_power_factor_microvolt_per_K": {"300 K": -161, "600 K": -215, "900 K": -239}, "gap_of_these_bands_eV": 4.67}, "structure": {"origin_choice": 2, "cell": {"a": 5.406, "c": 11.625}, "sites": [["La", "4a", 0, 0.25, 0.125], ["Nb", "4b", 0, 0.25, 0.625], ["O", "16f", 0.1609, 0.0067, 0.7109]], "relaxed_in": "r²SCAN", "starting_structure": "a calculated one from the Materials Project"}, "ground_state": {"method": "r²SCAN", "program": "dft", "energy_above_hull_meV_per_atom": 0, "magnetic_order": "none"}, "notes_on_the_results": {"notes": ["The bands have a gap of 4.67 eV, against a gap of 4.68 eV without spin–orbit coupling. r²SCAN puts empty f bands too low and filled ones too high, so these results would be unreliable if the narrow f bands of La lay near a band edge, which this calculation doesn't tell.", "Within 0.3 eV of their bottom, the conduction bands have minima at a point near k = (0.4, 0.53, 0.01) (one valley) and at the zone-boundary point k = (0, 0, 1) (one valley, shared by 2 bands, 0.08 eV higher). Here k is in the reciprocal axes of the conventional cell. Valleys with a barrier of under 15 meV between them count as one.", "The highest power factor is sought among the dopings of 10¹⁷ to 10²¹ per cm³ that give the coefficient the carriers' own sign, and leave the Fermi level within 0.5 eV of the gap. At 300, 600 and 900 K it is still rising at one of those limits."], "on_the_method": {"known_error": "In our only tests with gaps over 1 eV in r²SCAN, on three oxides and TiCoSb, whose gaps reach 2.2 eV, it fell short of all 14 measured coefficients, typically by a third."}}, "run_times": {"this_property": ["r²SCAN+SOC single point with band energies, 3 runs (12 atoms, 75 k-points): from 11 s (bands at 39 k-points) to 25 s (bands at 175 k-points) on 16 vCPUs (AMD EPYC), summing to 47 s.", "BoltzTraP2, band interpolation and Boltzmann transport (12 atoms, 17 bands, 193 irreducible k-points): 8 s on 4 vCPUs (AMD EPYC).", "BoltzTraP2, band interpolation and search for valleys (12 atoms, 17 bands, 193 irreducible k-points): 3 s on 4 vCPUs (AMD EPYC).", "Together these used 13 vCPU-minutes."]}}